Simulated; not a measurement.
{"formula": "CsMoF7", "space_group": "Pa-3", "property": "electric field gradients and quadrupole couplings", "method": {"name": "r²SCAN", "program": "dft", "known_error": "In our tests on 74 crystals, 83 quadrupole couplings of various elements lay typically 10% from the measured ones, and within 25% four times in five, though small ones can be far off."}, "notes": ["The gradients are for atoms at rest. Vzz is the tensor's principal value of largest size. A coupling is the size of eQVzz/h, for the isotope's tabulated quadrupole moment Q (Stone, IAEA, INDC(NDS)-0833, 2021). A site's number counts its element's sites in the structure's order.", "The remaining notes are on the crystal's structure and ground state.", "The gap of a halide in r²SCAN is typically 25 to 35% too narrow, by our tests."], "structure": {"cell": {"a": 10.608}, "sites": [["Cs", "4a", 0, 0, 0], ["Cs", "4b", 0.5, 0.5, 0.5], ["Mo", "8c", 0.2227, 0.2227, 0.2227], ["F", "8c", 0.3246, 0.3246, 0.3246], ["F", "24d", 0.068, 0.1363, 0.2544], ["F", "24d", 0.1157, 0.1445, 0.7672]], "relaxed_in": "r²SCAN", "starting_structure": "a calculated one from the Materials Project"}, "values": {"sites": {"Cs1": {"Vzz_1e21_V_per_m2": -3.36, "asymmetry": 0.0, "Vzz_axis": "along ⟨111⟩", "isotope": "133Cs", "quadrupole_coupling_size_MHz": 0.279, "highest_NQR_line_MHz": 0.06}, "Cs2": {"Vzz_1e21_V_per_m2": 2.03, "asymmetry": 0.0, "Vzz_axis": "along ⟨111⟩ (towards a neighbouring F)", "isotope": "133Cs", "quadrupole_coupling_size_MHz": 0.169, "highest_NQR_line_MHz": 0.036}, "Mo": {"Vzz_1e21_V_per_m2": -7.41, "asymmetry": 0.0, "isotope": "95Mo", "quadrupole_coupling_size_MHz": 3.94, "highest_NQR_line_MHz": 1.18}, "F1": {"Vzz_1e21_V_per_m2": 13.7, "asymmetry": 0.0}, "F2": {"Vzz_1e21_V_per_m2": 13.0, "asymmetry": 0.21}, "F3": {"Vzz_1e21_V_per_m2": 12.4, "asymmetry": 0.68}}}, "ground_state": {"method": "r²SCAN", "program": "dft", "energy_above_hull_meV_per_atom": 0, "magnetic_order": "none"}, "run_times": {"this_property": ["r²SCAN single point with electric field gradients (72 atoms, 32 k-points): 15 s on 16 vCPUs (Intel Xeon)."]}}